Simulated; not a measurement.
{"formula": "Ti3TeSe6", "space_group": "P-3m1", "property": "band gap", "method": {"name": "HSE06, without phonons or spin–orbit coupling", "program": "dft", "known_error": "In our tests HSE06 left no gap in two magnets that are measured to have one of about 1 eV or more."}, "notes": ["The calculation keeps the crystal's symmetry, so it could miss a gap that needs orbitals or charges to order, or atoms to pair."], "caution": "The crystal's structure or ground state is in some doubt; see the notes after the results.", "structure": {"cell": {"a": 3.489, "c": 22.381}, "sites": [["Ti", "1a", 0, 0, 0], ["Ti", "2c", 0, 0, 0.2745], ["Te", "1b", 0, 0, 0.5], ["Se", "2d", "1/3", "2/3", 0.069], ["Se", "2d", "1/3", "2/3", 0.3436], ["Se", "2d", "1/3", "2/3", 0.7946]], "relaxed_in": "r²SCAN+rVV10", "starting_structure": "a calculated one from the Open Quantum Materials Database"}, "values": {"band_gap_eV": 0.0, "sizes_of_the_largest_moments_within_atomic_spheres_μB": {"Te": 0.13}}, "ground_state": {"method": "r²SCAN+rVV10", "program": "dft", "energy_above_hull_meV_per_atom": 88, "band_gap_eV": 0.0, "band_gap_with_spin_orbit_eV": 0.0, "magnetic_order": "ferromagnetic", "kind_of_order_is_decided_in_this_method": false}, "notes_on_the_results": {"notes": ["Neither spin has a gap at the Fermi level in HSE06.", "The remaining notes are on the crystal's structure and ground state.", "The magnetic order is undecided, since the lowest states are too close to rank with confidence. DFT often gives a metal weak moments that the real one lacks, so this one's may not be real."]}, "run_times": {"this_property": ["HSE06 single point with band energies (10 atoms, 144 k-points, bands at 8 k-points, spin-polarised): 1.7 min on 16 vCPUs (AMD EPYC).", "HSE06 single point with band energies (10 atoms, 144 k-points, bands at 8 k-points, spin-polarised): 2.2 min on 32 vCPUs (AMD EPYC).", "PBEsol+U single point, 5 runs (10 atoms, 25 k-points, spin-polarised): 15 to 21 s each on 4 vCPUs (AMD EPYC), summing to 91 s.", "PBEsol+U search for the lowest filling of the orbitals (10 atoms, 25 k-points, spin-polarised, light settings): 2.2 min on 4 vCPUs (AMD EPYC).", "PBEsol+U single point (10 atoms, 25 k-points, spin-polarised): 10 s on 4 vCPUs (AMD EPYC).", "Together these used 1.9 vCPU-hours."]}}